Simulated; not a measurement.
{"formula": "ZrGeTe4", "space_group": "Cmc2_1", "property": "relaxed structure and ground state", "method": {"name": "revPBE+D3", "program": "dft", "in_general": "The crystal is relaxed with density functional theory in a plane-wave PAW code, using revPBE+D3, with spin. That is revPBE, a GGA functional, with the D3(BJ) correction for dispersion forces. DFT starts from a learned potential's guess (PET-MAD or PET-OMat) where that lies near the starting structure, and from the starting structure too where the guess goes far. A few collinear magnetic orders are tried wherever a moment survives, and the relaxation keeps the starting symmetry unless such an order lowers it. All this is at 0 K, for perfectly ordered crystals, without zero-point energy, spin–orbit coupling or a Hubbard U.", "caveats": ["Spin–orbit coupling, which is left out, may narrow or close this gap. In our tests on 257 tellurides, pooled over methods from PBE and r²SCAN to hybrids and G₀W₀, it took 0.2 eV off the gap in the median, and up to 0.6."]}, "structure": {"cell": {"a": 3.934, "b": 15.347, "c": 10.846}, "sites": [["Zr", "4a", 0, 0.148, 0], ["Ge", "4a", 0, 0.2717, 0.1896], ["Te", "4a", 0, 0.1134, 0.7265], ["Te", "4a", 0, 0.2172, 0.4273], ["Te", "4a", 0, 0.4021, 0.6928], ["Te", "4a", 0, 0.4935, 0.4706]], "relaxed_in": "revPBE+D3", "starting_structure": "a measured one from the Crystallography Open Database", "before_relaxation": {"space_group": "Cmc2_1", "cell": {"a": 3.979, "b": 15.93, "c": 10.996}, "sites": [["Zr", "4a", 0, 0.1516, 0], ["Ge", "4a", 0, 0.2722, 0.1904], ["Te", "4a", 0, 0.1187, 0.7267], ["Te", "4a", 0, 0.221, 0.4236], ["Te", "4a", 0, 0.4, 0.6875], ["Te", "4a", 0, 0.4846, 0.4709]]}}, "values": {"volume_Å3_per_atom": 27.28, "density_g_per_cm3": 6.84, "formation_energy_eV_per_atom": -0.525, "band_gap_eV": 0.08, "least_direct_gap_eV": 0.12, "magnetic_order": "none"}, "measured": ["Measured at 150 K: a = 3.979 Å, b = 15.930 Å and c = 10.996 Å (Lee et al., Acta Crystallographica E, 2007; COD 2215468). The relaxed volume is 6.0% smaller. In the measured cell, the relaxed fractional coordinates put every atom within 0.15 Å of its measured place."], "notes_on_the_results": {"notes": ["Relaxed ZrGeTe₄: space group Cmc2_1, 12 atoms in the primitive cell, 27.28 Å³ per atom, 6.84 g/cm³", "Neighbours: Zr has 1 Ge at 2.80 Å and 7 Te at 2.95 to 3.01 Å. Ge has 7 Te (3 at 2.67 to 2.71 and 4 at 3.31 to 3.46 Å) and 1 Zr at 2.80 Å. Te1 has 2 Ge at 2.67 Å (95° apart) and 1 Zr at 3.01 Å. Te2 has 3 Ge (1 at 2.71 and 2 at 3.46 Å) and 2 Zr at 2.96 Å. Te3 has 1 Te at 2.79 Å, 2 Zr at 2.97 Å and 2 Ge at 3.31 Å. Te4 has 1 Te at 2.79 Å and 2 Zr at 2.95 Å. The shortest Zr–Zr distance is 3.93 Å and Ge–Ge 3.93 Å.", "The strongest bonds, judged by their lengths, form layers, and the shortest contact between those is Te–Te at 3.41 Å.", "DFT ends in this structure both from the starting structure and from a learned potential's guess.", "Formation energy: −0.525 eV per atom, from hcp Zr (space group P6_3/mmc), Ge (space group Fd-3m) and trigonal Te (space group P3_121).", "Magnetism: no moments. No lower state came from starting with parallel spins.", "Band gap (revPBE+D3): 0.08 eV, indirect, from the zone-boundary point k = (0, 1, 0) to the zone-boundary point k = (0, 0, 0.5). The least direct gap is 0.12 eV, at the zone-boundary point k = (0, 1, 0). Spin–orbit coupling, which is left out, may narrow or close this gap. In our tests on 257 tellurides, pooled over methods from PBE and r²SCAN to hybrids and G₀W₀, it took 0.2 eV off the gap in the median, and up to 0.6. Here k is in the reciprocal axes of the conventional cell."]}, "run_times": {"this_calculation": ["revPBE+D3 single point, 7 runs (12 atoms): from 17 s (120 k-points, light settings) to 37 s (120 k-points, spin-polarised, light settings) on 4 vCPUs, summing to 3.1 min.", "revPBE+D3 relaxation, 4 runs (12 atoms): from 33 s (81 k-points, 2 steps) to 85 s (81 k-points, 10 steps) on 4 vCPUs (Intel Xeon), summing to 3.5 min.", "revPBE+D3 relaxation (12 atoms, 324 k-points, 5 steps): 22 s on 16 vCPUs (AMD EPYC).", "revPBE+D3 single point with band energies (12 atoms, 80 k-points, bands at 99 k-points): 22 s on 16 vCPUs (Intel Xeon).", "revPBE+D3 single point with band energies, 2 runs (12 atoms, 80 k-points): 28 s (bands at 19 k-points) and 29 s (bands at 14 k-points) on 4 vCPUs (Intel Xeon).", "s-dftd3, D3 dispersion energies at several volumes (12 atoms): 1 s on 4 vCPUs (AMD EPYC).", "Together these used 42 vCPU-minutes."]}}